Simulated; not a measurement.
{"formula": "GaCrTaO6", "space_group": "P4_2nm", "property": "band gap and magnetic moments under pressure", "method": {"name": "r²SCAN+U (U = 1 eV on Cr), from cells of slightly less and more volume with the shape and atoms relaxed, at 0 K", "program": "dft", "known_error": "In our tests of r²SCAN on nine mostly stiff crystals without moments, the gap's dE/d ln V was on average 1.0 eV from the measured one and its dE/dP 7 meV per GPa, though a soft crystal's error per GPa can be many times that, and those tests say nothing of a magnet's slopes."}, "notes": ["The slopes leave out spin–orbit coupling, which can change them.", "The remaining notes are on the crystal's structure and ground state.", "r²SCAN+U can choose the wrong magnetic order, or give one to a crystal that really has none."], "caution": "Some of these results are doubtful; see the notes after them.", "values": {"gap_slope_with_pressure_meV_per_GPa": 5.9, "gap_slope_with_log_volume_eV": -1.42, "least_direct_gap_slope_with_log_volume_eV": -1.51, "log_moment_slope_with_log_volume": 0.79, "hydrostatic_bulk_modulus_GPa": 241}, "structure": {"cell": {"a": 4.56, "c": 8.979}, "sites": [["Ga", "2a", 0, 0, 0], ["Cr", "2a", 0, 0, 0.3315], ["Ta", "2a", 0, 0, 0.6624], ["O", "4c", 0.1937, 0.1937, 0.1705], ["O", "4c", 0.1968, 0.1968, 0.4971], ["O", "4c", 0.2061, 0.2061, 0.8316]], "relaxed_in": "r²SCAN+U (U = 1 eV on Cr)", "starting_structure": "a calculated one from the Alexandria database"}, "ground_state": {"method": "r²SCAN+U", "program": "dft", "energy_above_hull_meV_per_atom": 58, "band_gap_eV": 0.46, "band_gap_with_spin_orbit_eV": 0.46, "magnetic_order": "ferromagnetic", "kind_of_order_is_decided_in_this_method": false}, "notes_on_the_results": {"notes": ["With 2% less and more volume (steps of 0.02 in ln V), and the shape and atoms relaxed, in the same magnetic order, the pressure changes by +5.05 and −4.58 GPa, which is a bulk modulus of 241 GPa. Each 1% of volume changes a by 0.38% and c by 0.25%.", "The r²SCAN+U gap changes by +26 meV when squeezed and by −30 meV when stretched, so dE/d ln V is −1.42 eV and dE/dP is 5.9 meV per GPa.", "The least direct gap changes by +28 meV when squeezed and by −32 meV when stretched, so its dE/d ln V is −1.51 eV and its dE/dP is 6.3 meV per GPa.", "The integral of the spin density's size, which is 0.28 μB per atom, changes by −1.48% when squeezed and by +1.68% when stretched, so d ln m/d ln V is 0.79. The net moment doesn't change.", "Its elastic constants didn't settle whether the structure is mechanically stable, and these results are for it with its symmetry kept.", "The remaining notes are on the crystal's structure and ground state.", "The magnetic order is undecided, since the lowest states are too close to rank with confidence.", "The gap depends on the order: in r²SCAN+U and on the same k-points, another state, with opposed spins and no net moment, has a gap that is 0.32 eV wider.", "In our tests on oxides of tetravalent or pentavalent Cr, so narrow a gap in r²SCAN with a U was typically a quarter of HSE06's. So it may be several times too narrow, though the only one that we could set against measurement was too wide."]}, "run_times": {"this_property": ["r²SCAN+U relaxation in a fixed cell, 5 runs (18 atoms, 192 k-points, spin-polarised): from 16 s (1 step) to 36 s (3 steps) on 16 vCPUs (AMD EPYC), summing to 2.4 min.", "r²SCAN+U single point with band energies, 3 runs (18 atoms, 192 k-points, bands at 33 k-points, spin-polarised): 16 to 18 s each on 16 vCPUs (AMD EPYC), summing to 51 s.", "Together these used 51 vCPU-minutes."]}}